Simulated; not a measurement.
{"formula": "Ca2Mg(PO4)2·2H2O", "space_group": "P-1", "property": "point defect", "of": {"defect": "Ca on Mg's site"}, "method": {"name": "HSE06 supercell at one k-point, with the atoms held where r²SCAN left them after a search in PBEsol, and corrected for its size", "program": "VASP 6.6.1, with our DFT code for the band gap and the permittivities, and pydefect 0.10.1 for the correction"}, "notes": ["Charges from +2 to −2 were calculated, in a supercell of 95 atoms whose images lie 10.1 Å apart. There, at one mean-value k-point, away from Γ, VASP relaxed 18 defect structures with PBEsol, and then, with r²SCAN, the best at each charge that the defect held. A relaxation stops, often at its first step in the second functional, once it is predicted to gain under 4 meV more in the first or 8 meV in the second, and that gain is counted. One that runs out of steps may have up to 50 meV left. The size correction (after Kumagai and Oba) uses a static permittivity of 7.0 to 9.0 by axis.", "An electron that might trap itself beside it wasn't sought.", "The remaining notes are on the crystal's structure and ground state.", "The gap in r²SCAN is typically 20 to 30% too narrow, by our tests."], "caution": "Some of these results are doubtful; see the notes after them.", "structure": {"cell": {"a": 5.438, "b": 5.718, "c": 6.779, "alpha": 107.44, "beta": 97.22, "gamma": 108.65}, "sites": [["Ca", "2i", 0.3479, 0.6987, 0.2391], ["Mg", "1a", 0, 0, 0], ["H", "2i", 0.0803, 0.1698, 0.6831], ["H", "2i", 0.1457, 0.1231, 0.3974], ["P", "2i", 0.3359, 0.6658, 0.7559], ["O", "2i", 0.0686, 0.9497, 0.2779], ["O", "2i", 0.1063, 0.666, 0.8719], ["O", "2i", 0.2799, 0.3769, 0.6144], ["O", "2i", 0.3655, 0.8425, 0.6244], ["O", "2i", 0.4038, 0.2543, 0.0713]], "relaxed_in": "r²SCAN", "starting_structure": "a measured one from the Crystallography Open Database"}, "values": {"stable_charges": null, "transition_levels": null}, "ground_state": {"method": "r²SCAN", "program": "our DFT code", "energy_above_hull_meV_per_atom": 0, "magnetic_order": "none"}, "notes_on_the_results": {"notes": ["VASP then ran HSE06 on two of the defect's structures and on the perfect cell, with the atoms held. Those are the states that were stable in r²SCAN or might become so, and the hybrid hasn't tested any other charge. The valence-band top is the perfect cell's highest level, moved by r²SCAN's step from its k-point to the true top, and the gap of 7.5 eV is HSE06's by our DFT code.", "Its levels in HSE06 aren't settled, since the study in r²SCAN, with self-interaction taken out, traps a hole on it, and the hybrid binds it less than that study does, and by under 0.6 eV if at all, on a structure from that study.", "Counting from the valence-band top, the study from r²SCAN's energies, in the same gap, has (+1/0) at 1.07 eV. That study's energy at a charge of +1 isn't plain r²SCAN's, whose self-interaction tends to spread a carrier. The trapped hole's energy is taken from its orbital, as calculated in the same structure without that carrier. Not all of that study's levels are settled.", "These further numbers aren't settled. By HSE06's own states, at +1 and 0, (+1/0) lies 0.10 eV above the valence-band top."], "on_the_method": {"known_error": "This sort of defect wasn't checked systematically, but donors' levels deeper than 0.1 eV were 0.3 eV from measured ones on average, and anion vacancies' 0.5 eV."}}, "run_times": {"this_property": ["Our DFT code, r²SCAN single point (19 atoms, 60 k-points): 15 s on 4 vCPUs (Intel Xeon).", "Our DFT code, HSE06 single point with band energies (19 atoms, 36 k-points, bands at 1 k-point): 45 s on 16 vCPUs (Intel Xeon).", "Our DFT code, r²SCAN single point with band energies (19 atoms, 120 k-points, bands at 4 k-points): 6 s on 16 vCPUs (Intel Xeon).", "Our DFT code, r²SCAN DFPT Γ-point phonons, permittivity and Born charges with their ground state (19 atoms, 60 k-points, further k-points of its own for the field's response): 32 s on 16 vCPUs (AMD EPYC).", "pydefect, finite-size charge corrections, 23 runs: 2 to 4 s each on 4 vCPUs, summing to 53 s.", "Its runs, timed or not, include those on the perfect crystal, and the semilocal search for the defect's structures."]}}